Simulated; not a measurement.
{"formula": "NbFeAl", "space_group": "Amm2", "property": "orbital make-up of the electronic states", "method": {"name": "r²SCAN, with Löwdin's projections of the states", "program": "our DFT code", "known_error": "In our tests on 61 crystals, our DFT code and VASP agreed within 0.05 eV on a centre and 1 point on a share nine times in ten, but another choice of orbitals often changes a share by 10 to 60% of itself, and typically moves a centre by 0.1 eV, or by 0.3 for an early metal's d and 0.7 for a metal's p."}, "notes": ["Our DFT code projects the states on free atoms' orbitals, made orthogonal by Löwdin's method, and our own script averages over energy, so counts and shares are approximate.", "A shell's centre is the mean energy of the middle 80% of its filled states, over all its element's atoms, and its marks are the means around their 10% and 90% points. Its count includes its share of the bonds, so a formally empty shell has one too.", "Energies are from the Fermi level, and states are counted down to −12 eV, or −17 for Nb 4d and Al 3p. A shell may have gaps between its marks, so its centre is a mean and needn't be a level. Weight in a distant band can pull a mark far out, and the centre too.", "Densities of states are of both spins, and are converged to about 5%, except beside narrow peaks and in dips. Those at the Fermi level are averaged over about 0.1 eV, so beside a steep edge they take in its tail.", "The rest of the states lies in shells that aren't named, such as most elements' outer s, or in no orbital, as between the atoms. Most metals' empty p shells aren't projected on, so their neighbours' counts and shares take in part of that weight.", "The remaining notes are on the crystal's structure and ground state.", "r²SCAN puts the magnetic metals Cr, Fe and Co too low in energy beside many of their compounds, so one that has been made can seem unstable, most of all where that element is among its competing phases.", "r²SCAN can give a metal moments that are too large, or that the real one lacks, and can choose the wrong order."], "values": {"filled_shells": {"Nb 4d": {"electrons_per_atom": 4.3, "centre_eV": -1.98, "lower_mark_eV": -4.7, "upper_mark_eV": -0.4}, "Fe 3d": {"electrons_per_atom": 6.7, "centre_eV": -2.57, "lower_mark_eV": -4.2, "upper_mark_eV": -0.9}, "Al 3p": {"electrons_per_atom": 2.4, "centre_eV": -3.38, "lower_mark_eV": -6.9, "upper_mark_eV": -0.9}}, "states_at_the_fermi_level_per_eV_per_atom": 0.57, "mean_states_per_eV_per_atom_in_ranges_from_the_fermi_level": {"−1.5 to 0 eV": 0.95, "−0.3 to 0 eV": 0.64, "0 to 0.3 eV": 0.67, "0 to 1.5 eV": 0.7}, "shares_at_the_fermi_level_percent": {"Nb 4d": 47, "Fe 3d": 35, "Al 3p": 8, "the rest": 9}, "states_at_the_fermi_level_per_eV_per_atom_of_its_element": {"Nb 4d": 0.81, "Fe 3d": 0.6, "Al 3p": 0.14}}, "structure": {"cell": {"a": 8.182, "b": 4.982, "c": 8.55}, "sites": [["Nb", "4c", 0.1846, 0, 0], ["Nb", "4c", 0.3086, 0, 0.3312], ["Fe", "2a", 0, 0, 0.4962], ["Fe", "2b", 0.5, 0, 0.8306], ["Fe", "4d", 0, 0.2401, 0.2546], ["Al", "4c", 0.2423, 0, 0.6717], ["Al", "4e", 0.5, 0.244, 0.0761]], "relaxed_in": "r²SCAN", "starting_structure": "a calculated one from the Materials Project"}, "ground_state": {"method": "r²SCAN", "program": "our DFT code", "energy_above_hull_meV_per_atom": 3, "magnetic_order": "ferrimagnetic"}, "notes_on_the_results": {"notes": ["Within 1.5 eV of the Fermi level the density of states, per eV and atom and averaged over about 0.1 eV, is highest (1.45) at −1.30 eV. Within 1.5 eV of the Fermi level it is lowest (0.57) at the Fermi level."]}, "run_times": {"this_property": ["Our DFT code, r²SCAN single point with density of states (12 atoms, 320 k-points, 1,800-point k-mesh for the density of states, spin-polarised): 2.8 min on 16 vCPUs (Intel Xeon)."]}}